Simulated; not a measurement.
{"formula": "NaMgAlCl6", "space_group": "P-31c", "property": "electric field gradients and quadrupole couplings", "method": {"name": "r²SCAN", "program": "dft", "known_error": "In our tests on 74 crystals, 83 quadrupole couplings of various elements lay typically 10% from the measured ones, and within 25% four times in five, though small ones can be far off."}, "notes": ["The gradients are for atoms at rest. Vzz is the tensor's principal value of largest size. A coupling is the size of eQVzz/h, for the isotope's tabulated quadrupole moment Q (Stone, IAEA, INDC(NDS)-0833, 2021).", "The remaining notes are on the crystal's structure and ground state.", "The gap of a halide in r²SCAN is typically 25 to 35% too narrow, by our tests."], "caution": "Some of these results are doubtful; see the notes after them.", "structure": {"cell": {"a": 6.25, "c": 12.166}, "sites": [["Na", "2b", 0, 0, 0], ["Mg", "2c", "1/3", "2/3", 0.25], ["Al", "2d", "2/3", "1/3", 0.25], ["Cl", "12i", 0.0192, 0.3716, 0.639]], "relaxed_in": "r²SCAN", "starting_structure": "a calculated one from the Alexandria database"}, "values": {"sites": {"Na": {"Vzz_1e21_V_per_m2": -0.22, "asymmetry": 0.0, "isotope": "23Na", "quadrupole_coupling_size_MHz": 0.558, "highest_NQR_line_MHz": 0.279}, "Mg": {"Vzz_1e21_V_per_m2": 0.26, "asymmetry": 0.0, "isotope": "25Mg", "quadrupole_coupling_size_MHz": 1.28, "highest_NQR_line_MHz": 0.383}, "Al": {"Vzz_1e21_V_per_m2": -0.02, "asymmetry": 0.0, "isotope": "27Al", "quadrupole_coupling_size_MHz": 0.07, "highest_NQR_line_MHz": 0.021}, "Cl": {"Vzz_1e21_V_per_m2": 9.48, "asymmetry": 0.95, "Vzz_axis": "towards a neighbouring Al", "isotope": "35Cl", "quadrupole_coupling_size_MHz": 18.7, "highest_NQR_line_MHz": 10.7}}}, "ground_state": {"method": "r²SCAN", "program": "dft", "energy_above_hull_meV_per_atom": 25, "magnetic_order": "none"}, "notes_on_the_results": {"notes": ["By Löwdin's projections, Cl's p orbital along the axis of Vzz holds 1.74 electrons, and the two across it 1.93 each on average. These counts move charge from anions to cations, so they compare only between sites with like neighbours, and to about 0.03 electron. In our tests an imbalance of under 0.2 electron followed the gradient poorly.", "Where the asymmetry is near 1, Vzz's sign and axis say little."]}, "run_times": {"this_property": ["r²SCAN single point with electric field gradients (18 atoms, 108 k-points): 18 s on 4 vCPUs (Intel Xeon).", "r²SCAN single point (18 atoms, 108 k-points): 38 s on 4 vCPUs (Intel Xeon).", "Together these used 3.7 vCPU-minutes."]}}